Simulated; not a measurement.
{"formula": "GaPO3Se", "space_group": "P1", "property": "electric field gradients and quadrupole couplings", "method": {"name": "r²SCAN", "program": "dft", "known_error": "In our tests on 74 crystals, 83 quadrupole couplings of various elements lay typically 10% from the measured ones, and within 25% four times in five, though small ones can be far off."}, "notes": ["The gradients are for atoms at rest. Vzz is the tensor's principal value of largest size. A coupling is the size of eQVzz/h, for the isotope's tabulated quadrupole moment Q (Stone, IAEA, INDC(NDS)-0833, 2021). A site's number counts its element's sites in the structure's order.", "The remaining notes are on the crystal's structure and ground state.", "The gap in r²SCAN is typically 20 to 30% too narrow, by our tests."], "caution": "Some of these results are doubtful; see the notes after them.", "values": {"sites": {"Ga": {"Vzz_1e21_V_per_m2": -5.17, "asymmetry": 0.57, "Vzz_axis": "at 55° to its shortest bond (to O)", "isotope": "69Ga", "quadrupole_coupling_size_MHz": 21.4, "highest_NQR_line_MHz": 11.3}, "P": {"Vzz_1e21_V_per_m2": 1.05, "asymmetry": 0.81}, "O1": {"Vzz_1e21_V_per_m2": 10.9, "asymmetry": 0.38, "isotope": "17O", "quadrupole_coupling_size_MHz": 6.77, "highest_NQR_line_MHz": 1.98}, "O2": {"Vzz_1e21_V_per_m2": 10.7, "asymmetry": 0.32, "isotope": "17O", "quadrupole_coupling_size_MHz": 6.65, "highest_NQR_line_MHz": 1.96}, "O3": {"Vzz_1e21_V_per_m2": 11.3, "asymmetry": 0.24, "isotope": "17O", "quadrupole_coupling_size_MHz": 6.97, "highest_NQR_line_MHz": 2.07}, "Se": {"Vzz_1e21_V_per_m2": -43.4, "asymmetry": 0.72}}}, "structure": {"cell": {"a": 4.867, "b": 5.015, "c": 5.562, "alpha": 112.66, "beta": 92.83, "gamma": 117.77}, "sites": [["Ga", "1a", 0, 0, 0], ["P", "1a", 0.7417, 0.4893, 0.2334], ["O", "1a", 0.4077, 0.2662, 0.2543], ["O", "1a", 0.7333, 0.7458, 0.1519], ["O", "1a", 0.8538, 0.2857, 0.0233], ["Se", "1a", 0.1256, 0.7389, 0.6113]], "relaxed_in": "r²SCAN", "starting_structure": "a calculated one from the Open Quantum Materials Database"}, "ground_state": {"method": "r²SCAN", "program": "dft", "energy_above_hull_meV_per_atom": 87, "magnetic_order": "none"}, "notes_on_the_results": {"notes": ["By Löwdin's projections, Ga's p orbital along the axis of Vzz holds 0.51 electrons, and the two across it 0.39 each on average. These counts move charge from anions to cations, so they compare only between sites with like neighbours, and to about 0.03 electron. In our tests an imbalance of under 0.2 electron followed the gradient poorly.", "Where the asymmetry is near 1, Vzz's sign and axis say little."]}, "run_times": {"this_property": ["r²SCAN single point with electric field gradients (6 atoms, 432 k-points): 25 s on 4 vCPUs (AMD EPYC).", "r²SCAN single point (6 atoms, 432 k-points): 34 s on 4 vCPUs (AMD EPYC).", "Together these used 3.9 vCPU-minutes."]}}